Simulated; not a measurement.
{"formula": "K3V3O8", "space_group": "P-3m1", "property": "electronic permittivity and Born charges", "method": {"name": "HSE06 perturbation theory, with the ions held, on the structure from r²SCAN+U (U = 1 eV on V), in its magnetic order and averaged over that order's domains", "program": "dft", "known_error": "In our tests of HSE06 on 15 magnetic insulators, beside four in which it gave no value or didn't finish, the electronic permittivity was typically 6% from the measured one, and no crystal's mean error was much over 10%, except in two compounds of Eu, whose values were 20 and 51% too high."}, "notes": ["The indices and the reflectance, at normal incidence, hold well below the gap and above the vibrations, and the polarisability is by Clausius and Mossotti's relation. A single permittivity is a mean over directions, and the single index and the reflectance follow from the mean electronic permittivity. The principal indices are listed lowest first, and the birefringence is their spread.", "Tensors have x along a and y in the plane of a and b, and a Born tensor is that of the atom at its site's listed position, with a row for each direction of the field. An element's sites are numbered in the structure's order.", "The structure's stability wasn't tested in HSE06.", "The remaining notes are on the crystal's structure and ground state.", "The measured crystal that matches it was made under high pressure, and may be only metastable at normal pressure.", "In our tests on oxides, the gap in r²SCAN with a U missed measured ones by 0.5 eV on average, and was about as often too wide as too narrow.", "r²SCAN+U can choose the wrong magnetic order, or give one to a crystal that really has none."], "caution": "Some of these results are doubtful; see the notes after them.", "values": {"electronic_permittivity": 3.58, "refractive_index": 1.89, "principal_refractive_indices": [1.842, 1.917, 1.917], "birefringence": 0.075, "reflectance_below_the_gap": 0.095, "electronic_polarisability_Å3_per_formula_unit": 22.4, "electronic_permittivity_tensor": [[3.67, 0, 0], [0, 3.67, 0], [0, 0, 3.39]], "born_charges_e": [{"site": "K1", "mean": 1.26, "tensor": [[1.22, 0, 0], [0, 1.22, 0], [0, 0, 1.32]]}, {"site": "K2", "mean": 1.19, "tensor": [[1.16, 0, 0], [0, 1.16, 0], [0, 0, 1.26]]}, {"site": "V1", "mean": 4.66, "tensor": [[5.1, 0, 0], [0, 5.1, 0], [0, 0, 3.78]]}, {"site": "V2", "mean": 4.06, "tensor": [[4.14, 0, 0], [0, 4.14, 0], [0, 0, 3.9]]}, {"site": "O1", "mean": -1.65, "tensor": [[-0.74, 0, 0], [0, -0.74, 0], [0, 0, -3.45]]}, {"site": "O2", "mean": -2.19, "tensor": [[-3.3, 1.26, -1.17], [1.26, -1.84, 0.68], [-0.93, 0.53, -1.42]]}]}, "structure": {"cell": {"a": 5.641, "c": 7.375}, "sites": [["K", "1a", 0, 0, 0], ["K", "2d", "1/3", "2/3", 0.3152], ["V", "1b", 0, 0, 0.5], ["V", "2d", "1/3", "2/3", 0.743], ["O", "2d", "1/3", "2/3", 0.9662], ["O", "6i", 0.1667, 0.8333, 0.6608]], "relaxed_in": "r²SCAN+U (U = 1 eV on V)", "starting_structure": "a measured one from the Crystallography Open Database"}, "ground_state": {"method": "r²SCAN+U", "program": "dft", "energy_above_hull_meV_per_atom": 0, "magnetic_order": "antiferromagnetic"}, "notes_on_the_results": {"notes": ["Where the gap without exact exchange is narrow or closed, as it is here, HSE06's electronic permittivity can be far off."]}, "run_times": {"this_property": ["HSE06 single point (28 atoms, 24 k-points, spin-polarised): 15 min on 16 vCPUs (AMD EPYC).", "HSE06 DFPT permittivity and Born charges with their ground state (28 atoms, 24 k-points, further k-points of its own for the field's response, spin-polarised): 12 min on 32 vCPUs (AMD EPYC).", "Together these used 10 vCPU-hours."]}}